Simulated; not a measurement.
{"material": "Ru₂Si on InAlAs₂(110)", "family": "semiconductors under one contact", "design": {"semiconductor": "InAlAs2", "face": "(110)", "contact": "Ru2Si"}, "name": "Ru₂Si on InAlAs₂(110)", "semiconductor": "InAlAs2", "semiconductor_face": "(110)", "contact": "Ru2Si", "contact_structure": "Co₂Si type", "contact_space_group": "Pnma", "spin": "none, so any magnetic order is left out", "terminating_element": null, "segregated_element": null, "method": "Periodic cells of alternating semiconductor and contact, each with two interfaces and its own orientation of the contact, which takes the strain. The learned potential PET-MAD chose each cell's endings and arrangement. Our DFT code then relaxed all but the semiconductor's middle in r²SCAN (PAW, 480 eV). A barrier joins r²SCAN's Fermi level to the bulk's HSE06 band edges through the electrostatic potential in that middle, with spin–orbit coupling in the valence edge. It and the interface energy are means of the cell's two interfaces. The interface energy is against the bulk semiconductor and the strained contact, whose strain energy is the learned potential's, at the chemical potentials given, which are in the middle of any range that is left free, and against the pure element for any added atoms. That with no reservoir has each cell at the potentials that favour it least, of those that the two crystals allow with the difference between the two mixed elements held as given. A relaxation has settled once its forces are under 0.12 eV/Å and the next step promises under 0.03 eV, or once they are under 0.35 eV/Å and two steps have gained under 0.03 eV.", "check_against_measurements": {"summary": "The calculated electron barriers were compared with 84 published values, for cleanly laid metals and a few silicides on 16 semiconductors, and their difference between two semiconductors under one contact was 0.42 eV off (root mean square), or 0.38 eV without two partly finished cases. Diamond, SiC, GaN and ZnO were then set aside, as their barriers had been 0.6 to 1.2 eV off in separate checks of changing the contact, and on the other eleven it was 0.30 eV off, against 0.58 eV for predicting none, with barriers that were 0.16 eV too low on average, and nearly 0.4 eV on ZnS, ZnTe and CdTe. The difference between two contacts on one III–V crystal was worse than predicting none, and so was that between two nitrides or other such compounds on Si or Ge. On Ge, counting a later comparison, six of the seven contacts that were calculated under 0.35 eV measure 0.49 to 0.60. The ordered alloys, InAs, GaSb, AlSb, AlP, BP, BAs, BeTe, CdSe, the polar faces of CdS, compound contacts on any of these but Si and Ge, hole barriers, interface energies and the effect of changing the face are unchecked.", "properties": {"electron barrier": {"bar": "missed, with an error in a change of 0.42 eV, against a bar of 0.40 and 1.50 for predicting no change, once two partly finished cases are counted", "least_change_taken_as_resolved": "0.45 eV"}}, "failed": {"a barrier's change between two contacts on one III–V crystal": "an error in a change of 0.22 eV, against a bar of 0.40 and 0.17 for predicting no change", "a barrier's change between two nitrides or other such compounds on Si or Ge": "an error in a change of 0.36 eV, against a bar of 0.40 and 0.26 for predicting no change"}}, "notes": ["with one cell, the barrier is that of the arrangement found, and another search could give a different one", "arsenic's chemical potential is against its layers as r²SCAN relaxed them, which lie much further apart than in grey arsenic", "every interface is clean and at 0 K; the search lets the outer 3 to 4 Å of each crystal mix, which for a reactive metal can take up most or all of the contact, as that may be only 11 Å thick", "the search is short and can miss the lowest arrangement, and the barriers have no image lowering or band bending", "the k-mesh is shifted to leave out the zone's centre, so states at a band's very edge aren't sampled; a negative barrier means that the Fermi level lies in the band, and its size is rough", "VASP supplied the band edges' small steps from the k-mesh to the true extrema, and the spin–orbit shift", "the two mixed elements' chemical potentials differ as the energies of formation of InAs and AlAs do, or as nearly as the contact allows", "InAlAs₂ is an ordered crystal, which stands for the alloy with equal parts"], "electron_barrier_eV": 0.31, "hole_barrier_eV": 1.05, "hse06_band_gap_eV": 1.36, "interface_energy_J_per_m2": 1.16, "interface_energy_with_no_reservoir_J_per_m2": 1.26, "values_are": "means over the cells", "cells_without_a_result": 0, "barrier_standard_error_eV": 0.19, "barrier_standard_error_is": "from the difference between a cell's two interfaces", "chemical_potentials_against_the_elements_eV": {"In": -0.37, "Al": -0.85, "As": -0.37, "Ru": -0.3, "Si": -0.6}, "cells": [{"contact_face": "(010)", "contact_strains_percent": [-2.3, -3.2], "area_angstrom2": 73.6, "formula": "Al18As36In19Ru54Si28", "electron_barrier_eV": 0.31, "hole_barrier_eV": 1.05, "interface_energy_J_per_m2": 1.16, "rough_electron_barriers_at_the_semiconductors_upper_and_lower_faces_from_the_field_in_its_middle_eV": [0.51, 0.12], "k_mesh": [4, 4, 1], "largest_force_eV_per_angstrom": 0.041, "relaxation_settled": true, "thickest_mixed_layer_angstrom": 0.2, "contact_atoms": 82, "contact_atoms_over_3.6_angstrom_from_the_semiconductors": 55, "structure_from_the_learned_potential": {"lattice_angstrom": [[4.156, 5.901, 0.0], [-8.311, 5.901, 0.0], [-2.271, 2.791, 39.685]], "species": ["Ru", "Ru", "Ru", "Ru", "Ru", "Ru", "Si", "Si", "Si", "Ru", "Ru", "Si", "Si", "Si", "Si", "Si", "Ru", "Ru", "Ru", "Ru", "Al", "Ru", "Ru", "Ru", "As", "As", "As", "Al", "In", "Al", "As", "As", "As", "In", "In", "In", "Al", "Al", "Al", "As", "As", "As", "As", "As", "As", "In", "In", "In", "Al", "As", "Al", "As", "Al", "As", "As", "As", "As", "In", "In", "In", "Al", "As", "Al", "As", "Al", "As", "As", "As", "As", "In", "In", "In", "Al", "As", "Al", "As", "Al", "As", "As", "As", "As", "In", "In", "In", "Al", "Al", "As", "Al", "As", "As", "In", "As", "In", "As", "As", "In", "Ru", "Ru", "Ru", "Ru", "Ru", "Ru", "Ru", "Si", "Si", "Si", "Si", "Si", "Si", "Ru", "Si", "Ru", "Si", "Ru", "Ru", "Ru", "Ru", "Ru", "Ru", "Si", "Si", "Ru", "Ru", "Ru", "Ru", "Si", "Si", "Ru", "Ru", "Ru", "Ru", "Si", "Si", "Ru", "Ru", "Si", "Si", "Ru", "Ru", "Ru", "Ru", "Ru", "Ru", "Si", "Si", "Ru", "Ru", "Ru", "Ru", "Si", "Si", "Ru", "Ru", "Ru", "Ru"], "cartesian_positions_angstrom": [[-1.805, 8.267, -15.786], [-3.398, 3.219, -15.837], [-0.011, 6.337, -15.713], [-7.69, 6.222, -15.753], [2.297, 5.229, -15.717], [-3.906, 6.347, -15.646], [-5.728, 4.755, -15.684], [-6.116, 8.016, -15.63], [-1.925, 5.06, -15.662], [0.132, 3.336, -15.648], [-4.146, 9.297, -15.523], [-1.591, 1.656, -15.471], [-0.198, 8.264, -13.825], [-4.289, 11.026, -13.731], [0.091, 4.744, -13.762], [-3.986, 7.734, -13.701], [-5.94, 6.408, -13.614], [2.172, 3.449, -13.54], [-1.778, 6.502, -13.539], [1.489, 6.634, -13.396], [-4.005, 4.889, -13.497], [-1.938, 3.54, -13.461], [-0.024, 1.627, -13.313], [-2.296, 9.377, -13.292], [-6.578, 7.753, -11.703], [-1.679, 2.034, -11.606], [-2.765, 7.705, -11.489], [-1.741, 5.106, -11.491], [2.216, 5.086, -11.349], [-6.141, 5.042, -11.423], [-4.1, 4.779, -9.603], [-4.037, 10.585, -9.487], [-0.026, 4.695, -9.48], [-6.146, 8.782, -9.254], [-1.855, 8.772, -9.278], [-2.089, 2.978, -9.17], [-4.153, 5.847, -7.33], [-4.164, 11.752, -7.307], [-0.036, 5.865, -7.286], [-6.234, 7.183, -7.23], [2.056, 7.183, -7.228], [-2.086, 7.208, -7.228], [-4.156, 4.554, -5.194], [-4.156, 10.455, -5.194], [0.0, 4.554, -5.194], [-2.078, 8.852, -5.194], [2.078, 2.951, -5.194], [-2.078, 2.951, -5.194], [-4.156, 5.901, -3.117], [-2.078, 7.249, -3.117], [4.156, 5.901, -3.117], [-6.233, 7.249, -3.117], [0.0, 5.901, -3.117], [2.078, 7.249, -3.117], [-4.156, 4.554, -1.039], [-4.156, 10.455, -1.039], [0.0, 4.554, -1.039], [-2.078, 8.852, -1.039], [2.078, 2.951, -1.039], [-2.078, 2.951, -1.039], [-4.156, 5.901, 1.039], [-2.078, 7.249, 1.039], [4.156, 5.901, 1.039], [-6.233, 7.249, 1.039], [0.0, 5.901, 1.039], [2.078, 7.249, 1.039], [-4.156, 4.554, 3.117], [-4.156, 10.455, 3.117], [0.0, 4.554, 3.117], [-2.078, 8.852, 3.117], [-6.233, 8.852, 3.117], [-2.078, 2.951, 3.117], [-4.156, 5.901, 5.194], [-2.078, 7.249, 5.194], [4.156, 5.901, 5.194], [-6.233, 7.249, 5.194], [0.0, 5.901, 5.194], [2.078, 7.249, 5.194], [-4.168, 10.396, 7.214], [-4.17, 4.553, 7.262], [0.021, 4.553, 7.308], [-2.074, 2.993, 7.239], [-2.078, 8.859, 7.224], [-6.241, 8.783, 7.374], [-4.095, 11.743, 9.242], [-4.23, 5.936, 9.292], [2.096, 7.213, 9.245], [-0.023, 5.92, 9.366], [-2.126, 7.258, 9.308], [-6.265, 7.288, 9.574], [-2.413, 8.942, 11.264], [-4.685, 10.604, 11.36], [-1.324, 2.22, 11.533], [-4.02, 4.904, 11.577], [-0.335, 4.92, 11.67], [-6.216, 7.731, 12.356], [-2.273, 4.421, 13.15], [3.748, 6.268, 13.284], [-0.764, 9.346, 13.324], [-4.045, 9.323, 13.5], [0.183, 3.385, 13.549], [-4.264, 6.208, 13.61], [-0.147, 6.259, 13.622], [-2.237, 7.477, 13.729], [2.13, 4.644, 13.75], [-6.604, 5.223, 13.853], [1.426, 8.04, 13.815], [-3.861, 4.452, 15.436], [0.349, 1.634, 15.482], [1.892, 6.211, 15.557], [-4.213, 7.836, 15.588], [-2.296, 9.139, 15.66], [-0.082, 4.899, 15.597], [-4.07, 11.052, 15.745], [-2.163, 6.139, 15.675], [-0.02, 8.032, 15.752], [-1.635, 3.09, 15.719], [2.142, 3.247, 15.679], [-5.686, 5.994, 15.92], [2.251, 4.795, 17.61], [-1.927, 7.754, 17.661], [-6.398, 7.578, 17.919], [-2.246, 4.603, 17.902], [-4.209, 9.197, 17.76], [-0.073, 6.256, 17.726], [-6.959, 5.242, 17.857], [-2.753, 2.282, 17.778], [-0.713, 1.048, 17.688], [-4.896, 4.0, 17.737], [0.193, 3.593, 17.722], [-3.952, 6.539, 17.881], [0.51, 1.531, 19.849], [-3.629, 4.575, 19.831], [-2.339, 9.088, 19.874], [1.796, 6.152, 19.756], [-4.434, 7.89, 19.843], [-0.212, 4.88, 19.842], [-4.159, 11.026, 19.849], [0.059, 8.125, 19.82], [-5.642, 5.757, 19.857], [-1.427, 2.812, 19.827], [2.039, 3.527, 19.843], [-1.974, 6.464, 19.83], [2.217, 4.79, 22.03], [-1.859, 7.738, 22.007], [-6.42, 7.544, 21.784], [-2.205, 4.64, 21.741], [-4.263, 9.211, 21.917], [0.019, 6.251, 21.945], [-6.913, 5.196, 21.864], [-2.788, 2.352, 21.875], [-0.829, 1.018, 21.933], [-4.829, 4.0, 21.943], [0.19, 3.568, 21.959], [-3.933, 6.556, 21.831]]}, "structure_relaxed_in_r2scan": {"lattice_angstrom": [[4.156, 5.901, 0.0], [-8.311, 5.901, 0.0], [-2.212, 2.728, 39.673]], "species": ["Ru", "Ru", "Ru", "Ru", "Ru", "Ru", "Si", "Si", "Si", "Ru", "Ru", "Si", "Si", "Si", "Si", "Si", "Ru", "Ru", "Ru", "Ru", "Al", "Ru", "Ru", "Ru", "As", "As", "As", "Al", "In", "Al", "As", "As", "As", "In", "In", "In", "Al", "Al", "Al", "As", "As", "As", "As", "As", "As", "In", "In", "In", "Al", "As", "Al", "As", "Al", "As", "As", "As", "As", "In", "In", "In", "Al", "As", "Al", "As", "Al", "As", "As", "As", "As", "In", "In", "In", "Al", "As", "Al", "As", "Al", "As", "As", "As", "As", "In", "In", "In", "Al", "Al", "As", "Al", "As", "As", "In", "As", "In", "As", "As", "In", "Ru", "Ru", "Ru", "Ru", "Ru", "Ru", "Ru", "Si", "Si", "Si", "Si", "Si", "Si", "Ru", "Si", "Ru", "Si", "Ru", "Ru", "Ru", "Ru", "Ru", "Ru", "Si", "Si", "Ru", "Ru", "Ru", "Ru", "Si", "Si", "Ru", "Ru", "Ru", "Ru", "Si", "Si", "Ru", "Ru", "Si", "Si", "Ru", "Ru", "Ru", "Ru", "Ru", "Ru", "Si", "Si", "Ru", "Ru", "Ru", "Ru", "Si", "Si", "Ru", "Ru", "Ru", "Ru"], "cartesian_positions_angstrom": [[-1.87, 8.3, -15.79], [-3.473, 3.297, -15.859], [-0.053, 6.396, -15.688], [-7.694, 6.211, -15.797], [2.241, 5.3, -15.713], [-4.012, 6.411, -15.684], [-5.78, 4.765, -15.647], [-6.222, 8.108, -15.653], [-2.003, 5.155, -15.672], [0.005, 3.432, -15.632], [-4.202, 9.353, -15.593], [-1.671, 1.724, -15.435], [-0.266, 8.334, -13.827], [-4.37, 11.103, -13.765], [-0.02, 4.8, -13.729], [-4.064, 7.802, -13.769], [-6.001, 6.473, -13.617], [2.114, 3.543, -13.559], [-1.861, 6.585, -13.555], [1.41, 6.653, -13.368], [-4.055, 4.994, -13.514], [-2.056, 3.59, -13.443], [-0.113, 1.645, -13.305], [-2.4, 9.442, -13.299], [-6.641, 7.837, -11.712], [-1.74, 2.106, -11.599], [-2.9, 7.765, -11.486], [-1.833, 5.169, -11.502], [2.246, 5.137, -11.341], [-6.188, 5.129, -11.456], [-4.048, 4.763, -9.6], [-4.01, 10.58, -9.5], [-0.033, 4.709, -9.503], [-6.127, 8.771, -9.26], [-1.78, 8.736, -9.353], [-2.046, 2.966, -9.131], [-4.123, 5.846, -7.344], [-4.147, 11.749, -7.321], [-0.032, 5.861, -7.303], [-6.214, 7.179, -7.223], [2.072, 7.164, -7.205], [-2.068, 7.234, -7.238], [-4.156, 4.554, -5.194], [-4.156, 10.455, -5.194], [0.0, 4.554, -5.194], [-2.078, 8.852, -5.194], [2.078, 2.951, -5.194], [-2.078, 2.951, -5.194], [-4.156, 5.901, -3.117], [-2.078, 7.249, -3.117], [4.156, 5.901, -3.117], [-6.233, 7.249, -3.117], [0.0, 5.901, -3.117], [2.078, 7.249, -3.117], [-4.156, 4.554, -1.039], [-4.156, 10.455, -1.039], [0.0, 4.554, -1.039], [-2.078, 8.852, -1.039], [2.078, 2.951, -1.039], [-2.078, 2.951, -1.039], [-4.156, 5.901, 1.039], [-2.078, 7.249, 1.039], [4.156, 5.901, 1.039], [-6.233, 7.249, 1.039], [0.0, 5.901, 1.039], [2.078, 7.249, 1.039], [-4.156, 4.554, 3.117], [-4.156, 10.455, 3.117], [0.0, 4.554, 3.117], [-2.078, 8.852, 3.117], [-6.233, 8.852, 3.117], [-2.078, 2.951, 3.117], [-4.156, 5.901, 5.194], [-2.078, 7.249, 5.194], [4.156, 5.901, 5.194], [-6.233, 7.249, 5.194], [0.0, 5.901, 5.194], [2.078, 7.249, 5.194], [-4.16, 10.391, 7.202], [-4.164, 4.55, 7.253], [0.027, 4.57, 7.3], [-2.063, 2.998, 7.252], [-2.072, 8.841, 7.249], [-6.242, 8.789, 7.376], [-4.053, 11.731, 9.242], [-4.213, 5.949, 9.282], [2.143, 7.2, 9.236], [-0.001, 5.941, 9.38], [-2.115, 7.272, 9.347], [-6.249, 7.296, 9.553], [-2.437, 9.084, 11.213], [-4.757, 10.596, 11.335], [-1.298, 2.226, 11.525], [-4.031, 4.906, 11.551], [-0.343, 4.925, 11.664], [-6.223, 7.728, 12.362], [-2.284, 4.399, 13.114], [3.755, 6.26, 13.289], [-0.787, 9.331, 13.318], [-4.072, 9.306, 13.521], [0.179, 3.389, 13.558], [-4.286, 6.205, 13.595], [-0.152, 6.269, 13.636], [-2.254, 7.47, 13.684], [2.117, 4.648, 13.768], [-6.616, 5.198, 13.861], [1.413, 8.041, 13.793], [-3.869, 4.444, 15.375], [0.346, 1.6, 15.437], [1.899, 6.212, 15.574], [-4.261, 7.853, 15.57], [-2.295, 9.118, 15.656], [-0.099, 4.915, 15.611], [-4.092, 11.017, 15.758], [-2.201, 6.15, 15.645], [-0.016, 8.034, 15.747], [-1.601, 3.044, 15.73], [2.068, 3.274, 15.693], [-5.691, 5.97, 15.921], [2.207, 4.809, 17.618], [-1.944, 7.744, 17.647], [-6.411, 7.596, 17.908], [-2.264, 4.638, 17.864], [-4.235, 9.185, 17.737], [-0.068, 6.248, 17.719], [-6.972, 5.228, 17.84], [-2.76, 2.293, 17.763], [-0.706, 1.038, 17.693], [-4.877, 3.995, 17.718], [0.144, 3.582, 17.778], [-3.989, 6.541, 17.865], [0.508, 1.573, 19.822], [-3.618, 4.569, 19.829], [-2.323, 9.078, 19.81], [1.826, 6.159, 19.786], [-4.426, 7.876, 19.839], [-0.206, 4.895, 19.835], [-4.129, 11.031, 19.827], [0.065, 8.112, 19.806], [-5.657, 5.753, 19.834], [-1.485, 2.829, 19.825], [2.078, 3.562, 19.818], [-1.986, 6.473, 19.818], [2.192, 4.801, 22.0], [-1.956, 7.725, 21.994], [-6.418, 7.591, 21.742], [-2.238, 4.66, 21.763], [-4.24, 9.216, 21.901], [-0.051, 6.276, 21.94], [-6.918, 5.225, 21.847], [-2.783, 2.324, 21.865], [-0.762, 1.009, 21.901], [-4.85, 3.953, 21.924], [0.146, 3.581, 21.889], [-4.0, 6.53, 21.811]]}}], "notes_on_the_results": {"notes": ["the search could add or remove atoms at the chemical potentials given, as if from a reservoir, and the interface energy includes what that gained; had the two crystals been their only source, with pure elements left over or the alloy's proportions shifted, the same cells would give 1.26 J/m², or less if those elements reacted in turn"]}, "run_times": ["structure search with the learned potential PET-MAD (155 atoms): 573 s on 16 vCPUs (AMD EPYC).", "r²SCAN relaxation in our DFT code (155 atoms): 286 s on 16 vCPUs (AMD EPYC).", "r²SCAN single point in our DFT code (155 atoms): 1,681 s on 16 vCPUs (Intel Xeon)."]}